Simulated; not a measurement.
{"formula": "Mo2Se3S", "space_group": "P3m1", "property": "Raman spectrum", "method": {"name": "harmonic modes at Γ, from force constants by displacements in r²SCAN+rVV10, and Born charges and Raman tensors by perturbation theory in r²SCAN, with Placzek's formula for a powder's areas at 532 nm and 300 K, off resonance", "program": "The DFT code, with our own scripts for the modes, their symmetries and their areas", "known_error": "In our tests on 40 insulators, half of 110 measured Raman lines were met within 1.4%, and nine in ten within 7%; the line of largest area was the one that is measured strongest in 8 of 10 crystals (whose spectra we took from memory), and no efficiency was set against a measured one."}, "notes": ["Strongest means of largest area. Widths aren't calculated, and a narrow line may stand taller.", "Only a few kinds of bond are examined in naming a mode's motion, so it may also stretch others.", "Polar modes are given at their transverse frequencies, with only the Raman area that is scattered within about 15 cm⁻¹ of those. Their longitudinal and oblique waves scatter at other frequencies, and are left out of the lines, the total and the shares."], "caution": "Some of these results are doubtful; see the notes after them.", "structure": {"cell": {"a": 3.271, "c": 12.923}, "sites": [["Mo", "1a", 0, 0, 0], ["Mo", "1b", "1/3", "2/3", 0.4902], ["Se", "1a", 0, 0, 0.361], ["Se", "1a", 0, 0, 0.6193], ["Se", "1b", "1/3", "2/3", 0.8699], ["S", "1b", "1/3", "2/3", 0.117]], "relaxed_in": "r²SCAN+rVV10", "starting_structure": "a calculated one from the Open Quantum Materials Database"}, "values": {"lines_allowed_by_symmetry": 10, "strongest_line_cm-1": 246, "strongest_line_percent_of_area": 37, "strongest_line_efficiency_1e-9_per_cm_per_sr": 2100, "total_efficiency_1e-9_per_cm_per_sr": 5500, "lines": [{"frequency_cm-1": 26, "symmetry": "E", "area_percent_of_strongest": null, "kinetic_energy_and_motion": "Se 49%, Mo 42%"}, {"frequency_cm-1": 46, "symmetry": "A1", "area_percent_of_strongest": null, "kinetic_energy_and_motion": "Se 49%, Mo 43%"}, {"frequency_cm-1": 170, "symmetry": "E", "area_percent_of_strongest": "<1", "kinetic_energy_and_motion": "Se 100%"}, {"frequency_cm-1": 206, "symmetry": "E", "area_percent_of_strongest": 3, "kinetic_energy_and_motion": "Se 57%, S 28%, Mo 15%"}, {"frequency_cm-1": 246, "symmetry": "A1", "area_percent_of_strongest": 100, "kinetic_energy_and_motion": "Se 100%; stretches Mo–Se"}, {"frequency_cm-1": 290, "symmetry": "E", "area_percent_of_strongest": 22, "kinetic_energy_and_motion": "Mo 62%, Se 38%; stretches Mo–Se"}, {"frequency_cm-1": 294, "symmetry": "A1", "area_percent_of_strongest": 84, "kinetic_energy_and_motion": "Se 61%, Mo 21%, S 18%; stretches Mo–Se"}, {"frequency_cm-1": 347, "symmetry": "E", "area_percent_of_strongest": 51, "kinetic_energy_and_motion": "S 57%, Mo 39%; stretches Mo–S"}, {"frequency_cm-1": 357, "symmetry": "A1", "area_percent_of_strongest": "<1", "kinetic_energy_and_motion": "Mo 62%, Se 38%; stretches Mo–Se"}, {"frequency_cm-1": 437, "symmetry": "A1", "area_percent_of_strongest": 9, "kinetic_energy_and_motion": "S 66%, Mo 32%; stretches Mo–S"}], "optical_modes_by_where_symmetry_allows_them": {"Raman and infrared": "5A1 + 5E"}, "mean_electronic_permittivity": 12.69}, "ground_state": {"method": "r²SCAN+rVV10", "program": "dft", "energy_above_hull_meV_per_atom": 7, "magnetic_order": "none"}, "notes_on_the_results": {"notes": ["Its lines under 50 cm⁻¹ aren't counted among the strongest, in the shares or in the efficiencies. They lie close to the laser's own line, and their areas go nearly as the inverse square of an unsure frequency. As calculated, and in percent of the strongest line above 50 cm⁻¹, those areas are 23 at 26 and 1 at 46 cm⁻¹.", "The line at 294 cm⁻¹ is 84% as strong as the strongest, so a small error could make them change places.", "In the vibration at 246 cm⁻¹, with the largest move of an atom taken as 0.1 Å, the first-order changes of length include 0.00 to +0.07 Å for Mo–Se (2.52 to 2.53 Å long).", "With a least direct gap of only 1.20 eV in r²SCAN+rVV10, the Raman strengths are rough, and in our test a gap of 1.2 eV gave ZnO the wrong strongest line. They grow fast as a gap narrows, so any error in the gap shows in them, and a laser of 2.33 eV that is near the real gap, or above it, gives other strengths, by resonance.", "A separate calculation of its harmonic spectrum, by frozen waves, found no imaginary mode at its own wavevectors.", "The remaining notes are on the crystal's structure and ground state.", "At its size, the gap in r²SCAN+rVV10 is typically 20 to 40% too narrow, by our tests, and can be under half the real one."]}, "run_times": {"this_property": ["r²SCAN+rVV10 finite-difference Γ-point phonons with their ground state (6 atoms, 225 k-points): 26 s on 16 vCPUs (AMD EPYC).", "r²SCAN DFPT permittivity and Born charges with their ground state (6 atoms, 225 k-points, further k-points of its own for the field's response): 12 s on 16 vCPUs (AMD EPYC).", "r²SCAN DFPT Raman tensors and χ⁽²⁾ with their ground state (6 atoms, 98 k-points, 363-point k-mesh for the density and further k-points of its own for the field's response): 84 s on 16 vCPUs (AMD EPYC).", "Together these used 33 vCPU-minutes."]}}